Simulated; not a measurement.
{"formula": "InSnS3", "space_group": "P-31m", "property": "refractive index and optical absorption", "method": {"name": "r²SCAN+rVV10 by independent particles, moved to HSE06's gap, without excitons, local fields, phonons or spin–orbit coupling", "program": "dft", "known_error": "In our tests on 54 crystals with direct gaps over 1.2 eV, it missed the refractive index measured below the gap by 3% on average, while Abbe numbers were about a quarter too high, and absorption near the edge was often only half the measured."}, "notes": ["Local fields would lower the index and the absorption most for light polarised perpendicular to its layers. In our tests on four layered semiconductors, that index less the one within the layers was 0.2 to 0.6 too high, so a large birefringence may be half the real one, and a small one many times too small or of the wrong sign.", "The onsets share the error of HSE06's gap. In our tests on 150 semiconductors to which it gave 1 to 4 eV, HSE06 missed the measured gap by 0.3 eV on average, and was up to about 1 eV too narrow in ionic ones."], "caution": "Some of these results are doubtful; see the notes after them.", "structure": {"cell": {"a": 6.499, "c": 6.715}, "sites": [["In", "2c", "1/3", "2/3", 0], ["Sn", "2e", 0, 0, 0.1982], ["S", "6k", 0.3683, 0, 0.2547]], "relaxed_in": "r²SCAN+rVV10", "starting_structure": "a guess, made by putting other elements into a structure that a learned potential had relaxed, and scaling its cell"}, "values": {"refractive_index_at_long_wavelengths": 2.75, "electronic_permittivity": 7.57, "refractive_index_at_589_nm": 3.31, "refractive_index_at_589_nm_by_polarisation": {"across c": 3.45, "along c": 3.02}, "birefringence_at_long_wavelengths": 0.318, "birefringence_at_589_nm": 0.432, "abbe_number": null, "onset_of_direct_absorption_at_1_per_μm_eV": 2.03, "onset_above_band_gap_eV": 1.03, "onset_of_direct_absorption_at_10_per_μm_eV": 2.29, "direct_absorption_at_589_nm_per_μm": 3.3, "efficiency_of_an_ideal_solar_cell_0.5_μm_thick_by_direct_absorption_percent": 9.2}, "ground_state": {"method": "r²SCAN+rVV10", "program": "dft", "energy_above_hull_meV_per_atom": 156, "magnetic_order": "none"}, "notes_on_the_results": {"notes": ["Every transition is moved up by 0.48 eV, which makes the least direct gap 1.85 eV, as in HSE06. The band gap in HSE06 is 1.00 eV, and without phonons nothing is absorbed between the two.", "The transition across r²SCAN+rVV10's least direct gap, at Γ, is forbidden or nearly so: its Kane energy 2|p|²/m is under 0.01 eV. The first transition at that point whose mean Kane energy is 1 eV or more lies 0.17 eV higher.", "The polarisations' onsets lie close together: their spread, from where one reaches 1 per μm to where all do, is 0.02 eV.", "Up to 9 eV, the mean ε₂, smoothed, has peaks of 7.2 at 3.1 eV, 10 at 5.1 eV, 9.3 at 5.9 eV and 9.0 at 7.5 eV.", "Light of 589 nm lies above the direct gap, so the index there is the real part of a complex one, which we haven't tested and which can change fast with the wavelength. The mean index rises by 0.2008 from 656 to 486 nm, for an Abbe number of 11.5, which doesn't count, since the crystal absorbs at or near those wavelengths.", "Sunlight (AM1.5G) offers 48.0 mA/cm² above the band gap of 1.00 eV, of which a film 500 nm thick on a mirror, with no reflection at its front, absorbs 14.6 by direct transitions. With only the radiative loss of a perfect absorber with that gap, a film's efficiency would be 9.2%. With so indirect a gap a real film also absorbs with a phonon's help, as silicon does, and could be far more efficient.", "The remaining notes are on the crystal's structure and ground state.", "At its size, the gap in r²SCAN+rVV10 is typically 20 to 40% too narrow, by our tests, and can be under half the real one."]}, "run_times": {"this_property": ["HSE06 single point with band energies (10 atoms, 81 k-points, bands at 5 k-points): 23 s on 16 vCPUs (AMD EPYC).", "r²SCAN+rVV10 single point with independent-particle optics, 2 runs (10 atoms, 150 k-points): 19 s (1 k-point for the optics, 16 empty bands) and 26 min (46 empty bands) on 4 vCPUs (AMD EPYC).", "Together these used 1.9 vCPU-hours."]}}